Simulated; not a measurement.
{"formula": "LaInS3", "space_group": "Pnma", "property": "point defect", "of": {"defect": "S vacancy", "site": ["S", "4c", 0.3491, 0.25, 0.5118]}, "method": {"name": "r²SCAN supercell at one k-point, searched from several starting structures in PBEsol, corrected for its size, and set against HSE06's band edges", "program": "VASP 6.6.1, with our DFT code for the band edges and the permittivity, and pydefect 0.10.1 for the correction", "known_error": "Seven anion vacancies' levels were 0.6 eV from measured ones on average; formation energies were 0.5 eV off for Schottky and Frenkel pairs, nearly all in halides, and a like calculation of neutral oxygen vacancies was 0.8 eV off."}, "notes": ["Charges from +2 to 0 were calculated, in a supercell of 80 atoms whose images lie 11.4 Å apart. There, at one mean-value k-point, away from Γ, VASP relaxed nine defect structures with PBEsol, and then, with r²SCAN, the best at each charge that the defect held. A relaxation stops, often at its first step in the second functional, once it is predicted to gain under 4 meV more in the first or 8 meV in the second, and that gain is counted. One that runs out of steps may have up to 50 meV left. The size correction (after Kumagai and Oba) uses a static permittivity of 24 to 25 by axis. Of three sites it is on the one that is lowest at a charge of +2, by 0.07 and 0.92 eV in PBEsol. Its other charges were started only there, and on another site its levels may differ.", "Only the nearest neighbours are listed, so longer bonds may be left out.", "The remaining notes are on the crystal's structure and ground state.", "The gap in r²SCAN is typically 20 to 30% too narrow, by our tests."], "caution": "Some of these results are doubtful; see the notes after them.", "values": {"host_band_gap_eV": 1.79, "stable_charges": [2, 0], "further_charges_may_be_stable": true, "transition_levels": [{"charges": "+2/0", "above_valence_band_eV": 1.44, "below_conduction_band_eV": 0.35}], "formation_energy_with_fermi_level_at_valence_band_top_eV": {"+2": -1.42, "0": 1.46}, "formation_energy_with_fermi_level_in_mid_gap_eV": 0.38, "growth_for_these_energies": {"favours_the_defect": "most", "chemical_potentials_from_elements_at_0_K_eV": {"S": -1.06}, "in_equilibrium_with": ["the phases into which the crystal would decompose, in its place", "solid La₃In₅S₁₂ from Alexandria", "solid La₃InS₆ from the Materials Project", "solid InS from the Materials Project"]}, "opposite_growth": {"chemical_potentials_from_elements_at_0_K_eV": {"S": -0.23}, "in_equilibrium_with": ["the phases into which the crystal would decompose, in its place", "solid La₃In₅S₁₂ from Alexandria", "solid La₃InS₆ from the Materials Project", "solid LaS₂ from the Materials Project"], "adds_to_formation_energy_eV": 0.83}}, "structure": {"cell": {"a": 8.061, "b": 4.034, "c": 13.656}, "sites": [["La", "4c", 0.0942, 0.25, 0.1692], ["In", "4c", 0.3387, 0.25, 0.9414], ["S", "4c", 0.1824, 0.25, 0.783], ["S", "4c", 0.3491, 0.25, 0.5118], ["S", "4c", 0.4756, 0.25, 0.1151]], "relaxed_in": "r²SCAN", "starting_structure": "a calculated one from the Open Quantum Materials Database"}, "ground_state": {"method": "r²SCAN", "program": "our DFT code", "energy_above_hull_meV_per_atom": 20, "magnetic_order": "none"}, "notes_on_the_results": {"notes": ["Aligned by the mean electrostatic potential, HSE06's valence-band top lies 0.33 eV below r²SCAN's, and its conduction-band bottom 0.12 eV above r²SCAN's, whose gap is 1.34 eV with the supercell's settings. Unless it is said below, a deep level stays put while those edges move, so its depth changes by that edge's shift.", "The level (+2/0) takes more than one electron at once (negative U), and there the charge +1 lies 0.17 eV higher with its electron self-trapped (and its self-interaction taken out).", "At a charge of +2, its 2 nearest In (at first 2.70 Å away) move about 0.3 Å outwards, its 3 nearest La (at first 2.98 to 3.17 Å away) move about 0.15 Å outwards, and its 2 nearest S (at first 3.18 Å away) move about 0.35 Å inwards. At a charge of 0, one In atom nearby moves 1.1 Å towards the site, and then has 4 S at 2.60 to 3.01 Å.", "These energies put the crystal 20 meV per atom above its competing phases of other formulas, which is within the functional's error, so it is taken as level with them, which narrows the chemical potentials' range or fixes them.", "The following capture's numbers are only for information, and aren't settled, since one of its two states is never stable. At a charge of +1 the defect can capture a hole from the valence-band top, which frees 1.61 eV. The atoms then move, by 4.7 amu^½ Å in mass-weighted distance, and give 0.69 eV to phonons, so the emission peaks at 0.92 eV. Of that relaxation, 0.14 eV is the correction for the cell's size, mostly for the ions' polarisation beyond it. The motion and its forces are only those within the cell. By the forces that set off that motion, the phonons' mean energy is 22 meV, and so the Huang–Rhys factor is 31. That makes the band 0.29 eV wide at half its height in the cold, and 0.46 eV at 300 K. The two states' parabolas cross 0.31 eV up, which is the classical barrier to capture without light. Any error in HSE06's gap passes into these energies. This capture is at the level (+2/+1), 1.61 eV above the valence-band top and 0.19 eV below the conduction-band bottom. That isn't among the levels above, since the state at a charge of +1 misses being stable by 0.17 eV where it comes nearest. In that state the electron traps itself. 30% of its orbital is on one In, with 9% on one La and 28% in all on four S nearby. The In's 5 bonds to S, of 2.46 to 2.65 Å, lengthen by between 0.05 and 0.17 Å. The In moves 0.33 Å relative to those neighbours.", "Much of the conduction-band bottom lies on La, whose 4f levels r²SCAN misplaces, so the defect's levels are less sure than usual. No run was made at a negative charge, since the search stops where PBEsol shows no level of the defect's own for more electrons, so such a state isn't ruled out.", "With the Fermi level at the valence-band top, the formation energy is 0.19 eV at a charge of +1. By these runs that charge is never stable.", "With the Fermi level less than 0.71 eV above the valence-band top its energy is below zero, so it would form until it had pushed the Fermi level back."]}, "run_times": {"this_property": ["Our DFT code, r²SCAN single point (20 atoms, 24 k-points): 8 s on 4 vCPUs (AMD EPYC 9R45).", "Our DFT code, HSE06 single point with band energies (20 atoms, 32 k-points, bands at 2 k-points): 3.7 min on 32 vCPUs (Intel Xeon).", "Our DFT code, r²SCAN single point with band energies (20 atoms, 48 k-points, bands at 4 k-points): 32 s on 4 vCPUs (Intel Xeon Platinum 8488C).", "Our DFT code, r²SCAN DFPT Γ-point phonons, permittivity and Born charges with their ground state (20 atoms, 36 k-points, further k-points of its own for the field's response): 98 s on 16 vCPUs (AMD EPYC).", "pydefect, finite-size charge corrections, 14 runs: 1 to 7 s each on 4 vCPUs, summing to 40 s.", "Its runs, timed or not, include those on the perfect crystal, and any on an element, but not those behind its hull of competing phases."]}}